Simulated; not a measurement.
{"formula": "Sr4CaYCu4Co2O14", "space_group": "C2/m", "property": "orbital make-up of the electronic states", "method": {"name": "r²SCAN+U (U = 3 eV on Cu and 2.3 eV on Co), with Löwdin's projections of the states", "program": "our DFT code", "known_error": "In our tests on eleven compounds of Cr to Ni, VASP's U, which acts on other orbitals than our DFT code's, gave the d states 1 to 9 points more of the valence edge, in one made the lowest empty state another band's, and moved the d states' centre up by up to 0.4 eV and the anion's p down by up to 0.6 in the five where those were compared, while another choice of orbitals often changes a share by 10 to 60% of itself."}, "notes": ["Our DFT code projects the states on free atoms' orbitals, made orthogonal by Löwdin's method, and our own script averages over energy, so counts and shares are approximate.", "A shell's centre is the mean energy of the middle 80% of its filled states, over all its element's atoms, and its marks are the means around their 10% and 90% points. Its count includes its share of the bonds, so a formally empty shell has one too.", "What a shell has below the lowest energy that is counted, as in the 2s bands of N, O and F, is left out, so its count can be short.", "Energies are from the Fermi level, and states are counted down to −12 eV. A shell may have gaps between its marks, so its centre is a mean and needn't be a level. Weight in a distant band can pull a mark far out, and the centre too.", "The U lowers the filled states of the shell that it acts on and raises the empty ones, so these figures depend on its size.", "Densities of states are of both spins, and are converged to about 5%, except beside narrow peaks and in dips. Those at the Fermi level are averaged over about 0.1 eV, so beside a steep edge they take in its tail.", "The rest of the states lies in shells that aren't named, such as most elements' outer s, or in no orbital, as between the atoms. Most metals' empty p shells aren't projected on, so their neighbours' counts and shares take in part of that weight.", "The empty d shells of Sr and Ca are projected on for the shares, and not for the counts.", "The d shells of Sr, Ca and Y are wide enough to take in part of the neighbours' states, so their weight in the filled states and at the Fermi level can be too high.", "The remaining notes are on the crystal's structure and ground state.", "r²SCAN+U can choose the wrong magnetic order, or give one to a crystal that really has none."], "caution": "The crystal's structure or ground state is in some doubt; see the notes after the results.", "structure": {"cell": {"a": 7.677, "b": 7.625, "c": 12.099, "beta": 108.65}, "sites": [["Sr", "4i", 0.1414, 0, 0.2941], ["Sr", "4i", 0.3422, 0, 0.7014], ["Ca", "2a", 0, 0, 0], ["Y", "2b", 0, 0.5, 0], ["Cu", "8j", 0.1785, 0.2505, 0.8584], ["Co", "4h", 0, 0.312, 0.5], ["O", "4i", 0.1899, 0, 0.8716], ["O", "4i", 0.3218, 0, 0.1317], ["O", "4i", 0.3272, 0, 0.4981], ["O", "8j", 0.0661, 0.2546, 0.1308], ["O", "8j", 0.072, 0.2388, 0.6477]], "relaxed_in": "r²SCAN+U (U = 3 eV on Cu and 2.3 eV on Co)", "starting_structure": "a calculated one from the Materials Project"}, "values": {"filled_shells": {"Y 4d": {"electrons_per_atom": 1.2, "centre_eV": -3.17, "lower_mark_eV": -5.6, "upper_mark_eV": -1.4}, "Cu 3d": {"electrons_per_atom": 9.2, "centre_eV": -3.76, "lower_mark_eV": -5.5, "upper_mark_eV": -1.4}, "Co 3d": {"electrons_per_atom": 6.9, "centre_eV": -4.42, "lower_mark_eV": -6.4, "upper_mark_eV": -1.2}, "O 2p": {"electrons_per_atom": 5.2, "centre_eV": -2.56, "lower_mark_eV": -5.3, "upper_mark_eV": -0.8}}, "states_at_the_fermi_level_per_eV_per_atom": 0.23, "mean_states_per_eV_per_atom_in_ranges_from_the_fermi_level": {"−1.5 to 0 eV": 0.7, "−0.3 to 0 eV": 0.18, "0 to 0.3 eV": 0.13, "0 to 1.5 eV": 0.04}, "shares_at_the_fermi_level_percent": {"O 2p": 70, "Co 3d": 14, "Cu 3d": 11, "Sr 4d": 1, "the rest": 4}, "states_at_the_fermi_level_per_eV_per_atom_of_its_element": {"Sr 4d": 0.017, "Ca 3d": 0.007, "Y 4d": 0.011, "Cu 3d": 0.17, "Co 3d": 0.42, "O 2p": 0.3}}, "ground_state": {"method": "r²SCAN+U", "program": "our DFT code", "energy_above_hull_meV_per_atom": 21, "magnetic_order": "ferrimagnetic"}, "notes_on_the_results": {"notes": ["Within 1.5 eV of the Fermi level the density of states, per eV and atom and averaged over about 0.1 eV, is highest (1.36) at the lower end of that range. Unaveraged, it is under 0.002, as in a gap or a very light band, from about +0.33 to +0.93 eV.", "The remaining notes are on the crystal's structure and ground state.", "In its magnetic order, a distortion shifts atoms by up to 0.01 Å, which is averaged out in the structure that is given.", "The electrons with a U may settle in several states, and this is the lowest that a search found in this cell.", "The ground state's Fermi level lies about 0.3 eV below a gap of about 0.6 eV, with 1 hole between them for every 26 atoms.", "The crystal comes out as a metal with its U, which suits insulators: a U favours moments, and an order of charges or orbitals that would open a gap can be missed."]}, "run_times": {"this_property": ["Our DFT code, r²SCAN+U single point with density of states, 2 runs (26 atoms, 147 k-points, 1,014-point k-mesh for the density of states, spin-polarised): 7.4 to 8.1 min each on 16 vCPUs (AMD EPYC).", "Of these, the runs added for the analysis of the shells (methods run: r²SCAN+U) used 2.0 vCPU-hours.", "Of these, the runs added for the analysis of the Fermi level (methods run: r²SCAN+U) used 2.2 vCPU-hours.", "A calculation may also rest on runs that weren't added for it."]}}